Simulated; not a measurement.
{"formula": "MoOF4", "space_group": "P2_1/c", "property": "lattice thermal conductivity", "of": {"temperature_K": 600}, "method": {"name": "the phonons' Boltzmann equation with three-phonon, four-phonon and isotope scattering, and wave-like tunnelling between branches, on forces from r²SCAN+rVV10", "program": "The DFT code, phono3py 4.13 and FourPhonon 1.3, with our own scripts for the force constants", "known_error": "In our tests near 300 K, some in PBEsol, crystals that were too anharmonic for this method or had imaginary modes came out at 0.3 to 4 times the measured value."}, "notes": ["An element's sites are numbered in the order in which the structure lists them.", "Wavevectors q are in the reciprocal axes of the conventional cell.", "The remaining notes are on the crystal's structure and ground state.", "In a wide-gap oxide of Ti, V, Nb, Ta, Mo or W, the gap in r²SCAN+rVV10 is typically 0 to 15% below the measured edge of absorption, by our tests."], "caution": "Some of these results are doubtful; see the notes after them.", "structure": {"cell": {"a": 5.364, "b": 16.391, "c": 7.669, "beta": 92.29}, "sites": [["Mo", "4e", 0.2334, 0.1087, 0.0928], ["Mo", "4e", 0.241, 0.6429, 0.0108], ["O", "4e", 0.0624, 0.6399, 0.8307], ["O", "4e", 0.3853, 0.0717, 0.9277], ["F", "4e", 0.0124, 0.1613, 0.3202], ["F", "4e", 0.0889, 0.582, 0.4723], ["F", "4e", 0.1926, 0.2158, 0.0279], ["F", "4e", 0.2305, 0.5375, 0.0917], ["F", "4e", 0.2496, 0.0241, 0.2503], ["F", "4e", 0.3007, 0.753, 0.0377], ["F", "4e", 0.4505, 0.1271, 0.5757], ["F", "4e", 0.5099, 0.1506, 0.2349]], "relaxed_in": "r²SCAN+rVV10", "starting_structure": "a measured one from the Crystallography Open Database"}, "values": {"conductivity_W_per_m_K": null}, "ground_state": {"method": "r²SCAN+rVV10", "program": "dft", "energy_above_hull_meV_per_atom": 0, "magnetic_order": "none"}, "notes_on_the_results": {"notes": ["The conductivity isn't settled, since at 600 K the calculated widths of its phonons are on average 29.9% of their frequencies, counting none as over 100%, and we trust this perturbation theory only up to 8%. Without four-phonon scattering, whose calculated rates are unsure once they are so high, the mean width would be 9.0%. The fitted force constants give no imaginary phonon.", "Much of the heat would pass by tunnelling between modes, which this method overestimates in a crystal of weakly bound layers, chains or molecules. The solution itself came to 0.73 W/(m K), as a mean over directions. That and the figures below may be far off, and count as no values. In our tests, crystals that were too anharmonic mostly came out at 0.4 to 0.9 times their measured conductivities, but CuI at 4 times. The force constants were fitted to the forces in 70 randomly displaced supercells, with Born charges found by perturbation theory with r²SCAN.", "By direction, the solution came to 0.77 W/(m K) along a, 0.71 along b and 0.72 along c, and its principal values are 0.70, 0.71 and 0.79. The lowest lies 26° from c. The lowest isn't settled, since much of it is tunnelling between modes, which this method overestimates across weakly bound layers or chains. The middle principal value, 0.71, may be too high, since 95% of it is tunnelling between modes, which this method overestimates across weakly bound chains or molecules.", "The heat capacity is 2.72 MJ/(m³ K). In displacements as large as classical thermal motion's, the cubic forces are 22% of the harmonic ones. The strongest bonds set that figure, which says little of a loosely held atom. Over all the modes, most of which carry little heat, the phonons' widths are on average 29.9% of their frequencies, and would be 9.0% without four-phonon scattering. Four-phonon collisions make 55% of the scattering of those that carry the heat.", "Half of the heat is carried by phonons below 38 cm⁻¹, and nine tenths below 548, in a spectrum that reaches 1088 and whose widest gap runs from 770 to 1067. Half is carried by free paths of over 0.33 nm, in modes that hold 1.9% of the heat capacity. Half is carried by phonons that are faster than 1.1 km/s, and half by those that live longer than 0.34 ps. These medians follow whichever modes still carry the heat, so more scattering can raise them.", "By frequency, in steps of 100 cm⁻¹ from zero, the shares of the heat are 64, 11, 11, 1, 0, 5, 1 and 7%. By branch, counted from the lowest at each wavevector, the first 6 carry 15, 13, 8, 8, 5 and 2%, and the other 138 together 48%.", "These are the 8 modes with the largest shares of the heat on this mesh of 105 wavevectors, each with its number of equivalent wavevectors, its frequency, speed and lifetime, and their joint share: branch 4 at q = (1/7, 0, 0), ×2, 28 cm⁻¹, 2.7 km/s, 1.2 ps, 3.6%; branch 2 at q = (0, 1/3, 0), ×2, 12 cm⁻¹, 1.6 km/s, 4.1 ps, 3.4%; branch 1 at q = (0, 0, 1/5), ×2, 13 cm⁻¹, 1.5 km/s, 3.1 ps, 3.0%; branch 1 at q = (0, 1/3, 0), ×2, 11 cm⁻¹, 1.5 km/s, 3.3 ps, 2.4%; branch 1 at q = (1/7, 0, 0), ×2, 13 cm⁻¹, 1.8 km/s, 1.7 ps, 2.3%; branch 3 at q = (0, 1/3, 0), ×2, 16 cm⁻¹, 2.2 km/s, 1.5 ps, 2.2%; branch 3 at q = (0, 0, 1/5), ×2, 22 cm⁻¹, 2.2 km/s, 1.1 ps, 2.1%; branch 1 at q = (1/7, 1/3, 0), ×4, 16 cm⁻¹, 1.5 km/s, 1.4 ps, 2.1%. The modes nearest Γ also stand for the longer waves that the mesh misses, so their shares, and those of the lowest frequencies, depend on the mesh. The four-phonon rates are sampled at random, so the lifetime and share of a mode that is scattered mostly that way can be far off.", "It would be 19% higher without four-phonon scattering, the same with one isotope of each element, and the same by relaxation times, which treat every collision as resisting the flow. Tunnelling between modes gives 92% of it, or 0.67 W/(m K), which is left out of the shares of the heat above. In grains of 100 nm, whose walls scatter every phonon, it is 0.73 W/(m K), or 100% as much. That includes 0.67 W/(m K) of tunnelling, which was calculated again with the walls' scattering added to the modes' widths. Of the heat in those grains, tunnelling aside, half is carried below 39 cm⁻¹ and nine tenths below 549, and the lowest three branches carry 35%. Tunnelling isn't calculated again for the mean values without four-phonon scattering and with one isotope of each element, but is held at 0.67 W/(m K).", "By the fitted force constants, the lowest optical mode at Γ is 26 cm⁻¹, with 50% of its kinetic energy on Mo (28% on Mo2 and 22% on Mo1) and 41% on F; and the lowest mode of the waves that double the cell, at q = (0, 1/2, 0), is 16 cm⁻¹, moving the atoms mostly along c, with 51% of its kinetic energy on Mo (26% on Mo2 and 25% on Mo1) and 41% on F. Under 40 cm⁻¹ the fit can be off by tens of cm⁻¹, and can hide a weak instability. A mode can be low because its atoms are heavy, so these shares needn't show which atom is held most loosely.", "At 600 K its phonons are strongly damped. Heat then also shifts their frequencies, which is left out, and can change the value by a third or more. The widths and the four-phonon share may be too high, and the conductivity too low, since the crystal has stiff bonds, with phonons up to 1088 cm⁻¹, and where such bonds swing, as in a molecular ion, this method can overstate four-phonon scattering.", "In its harmonic spectrum, by frozen waves, a mode at Γ or on the zone's boundary is too soft, beside the calculation's noise, to be sure of its frequency or that it's real.", "The remaining notes are on the crystal's structure and ground state.", "Its volume ends 8% smaller than in the measured structure from which it began. The calculation leaves out thermal and zero-point expansion."]}, "run_times": {"this_property": ["Drawing of randomly displaced supercells: 7 s on 4 vCPUs (AMD EPYC).", "r²SCAN+rVV10 single point, 74 runs: from 12 s (144 atoms, 3 k-points) to 77 s (240 atoms, 4 k-points) on 16 vCPUs (AMD EPYC), summing to 35 min.", "r²SCAN DFPT permittivity and Born charges with their ground state (48 atoms, 18 k-points, further k-points of its own for the field's response): 54 s on 16 vCPUs (AMD EPYC).", "phono3py and FourPhonon, phonon Boltzmann transport with three-phonon scattering and randomly sampled four-phonon processes, after a fit of force constants to given forces (48 atoms, 105 three-phonon q-points): 30 min on 16 vCPUs (AMD EPYC).", "Together these used 18 vCPU-hours."]}}